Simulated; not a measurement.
{"formula": "NbPd3", "space_group": "I4/mmm", "property": "electric field gradients and quadrupole couplings", "method": {"name": "r²SCAN", "program": "dft", "known_error": "In our tests on 74 crystals, 83 quadrupole couplings of various elements lay typically 10% from the measured ones, and within 25% four times in five, though small ones can be far off."}, "notes": ["The gradients are for atoms at rest. Vzz is the tensor's principal value of largest size. A coupling is the size of eQVzz/h, for the isotope's tabulated quadrupole moment Q (Stone, IAEA, INDC(NDS)-0833, 2021). A site's number counts its element's sites in the structure's order."], "caution": "Some of these results are doubtful; see the notes after them.", "values": {"sites": {"Nb": {"Vzz_1e21_V_per_m2": -2.28, "asymmetry": 0.0, "Vzz_axis": "along c", "isotope": "93Nb", "quadrupole_coupling_size_MHz": 17.7, "highest_NQR_line_MHz": 2.95}, "Pd1": {"Vzz_1e21_V_per_m2": null}, "Pd2": {"Vzz_1e21_V_per_m2": null}}}, "structure": {"cell": {"a": 3.901, "c": 8.027}, "sites": [["Nb", "2a", 0, 0, 0], ["Pd", "2b", 0, 0, 0.5], ["Pd", "4d", 0, 0.5, 0.25]], "relaxed_in": "r²SCAN", "starting_structure": "a measured one from the Crystallography Open Database"}, "ground_state": {"method": "r²SCAN", "program": "dft", "energy_above_hull_meV_per_atom": 0, "magnetic_order": "none"}, "notes_on_the_results": {"notes": ["In 10²¹ V/m², Vzz comes out as −12.0 (asymmetry 0.00) at Pd1 and +1.68 (asymmetry 0.00) at Pd2. That isn't given as a value, since it's what is left of large parts that cancel, on which our codes have disagreed.", "By Löwdin's projections, Nb's d orbitals hold 4.07 electrons, and dxy + dx²−y² − (dxz + dyz)/2 − dz² is −0.03, with z along the axis of Vzz. These counts move charge from anions to cations, so they compare only between sites with like neighbours, and to about 0.03 electron. A positive imbalance makes Vzz more positive, but uneven p orbitals, which aren't counted, often outweigh it."]}, "run_times": {"this_property": ["r²SCAN single point with electric field gradients (4 atoms, 16,000 k-points): 8 s on 16 vCPUs (AMD EPYC).", "r²SCAN single point with electric field gradients (4 atoms, 6,615 k-points): 27 s on 4 vCPUs (Intel Xeon).", "r²SCAN single point (4 atoms, 3,456 k-points): 22 s on 4 vCPUs (Intel Xeon).", "Together these used 5.4 vCPU-minutes."]}}